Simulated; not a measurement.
{"formula": "Ti0.5Fe0.5B", "space_group": "Pnma", "property": "random alloy", "of": {"alloy": "Ti1-xFexB", "x": 0.5}, "method": {"name": "r²SCAN on a special quasirandom cell of 64 atoms, at 0 K and without the entropy of mixing", "program": "The DFT code, and icet 4.0 for the arrangement", "known_error": "We have no test on such alloys, and in our tests on eight alloys of two metals, the mixing energy missed the measured or fitted one by 17 meV per atom on average, and by 48 in Cu–Au."}, "notes": ["The cell's spins were started in the antiferromagnetic order that was found for FeB. No other start was tried, so a lower state may exist, and a real alloy's spins may be disordered. The mixing energy is taken from each end member's own lowest state, which for TiB has no moments.", "In our tests on metals, r²SCAN made strong magnets' moments 14% too large on average, and gave moments to many that have no magnetic order, which can also shift a mixing energy.", "The formation energy is relative to ω-Ti (lower in r²SCAN than its usual form), ferromagnetic bcc Fe and α-rhombohedral B.", "Our list of phases has no other structure of this formula, so none was compared.", "r²SCAN puts the magnetic metals Cr, Fe and Co too low in energy beside many of their compounds, so one that has been made can seem unstable, most of all where that element is among its competing phases. In our tests, the formation energies of CoSb, Co₂P, Zr₂Co, HfCo₂, FeGe, FeSi and Cr₃Si lay about 0.1 to 0.2 eV per atom above measured ones, but those of Pt's alloys with Cr or Fe (CrPt₃, FePt, FePt₃ and Fe₃Pt) lay about as far below."], "values": {"mixing_energy_meV_per_atom": 33.6, "interaction_parameter_eV_per_shared_site": 0.269, "formation_energy_eV_per_atom": -0.536, "net_spin_moment_μB_per_atom": null, "mean_sizes_of_spin_moments_in_atomic_spheres_μB": {"Ti": 0.08, "Fe": 2.2}, "density_g_per_cm3": 5.55, "volume_Å3_per_atom": 9.37, "volume_above_vegards_law_percent": 0.6}, "structure": {"cell": {"a": 5.768, "b": 2.983, "c": 4.357}, "sites": [[{"Ti": 0.5, "Fe": 0.5}, "4c", 0.1765, 0.25, 0.1234], ["B", "4c", 0.0308, 0.25, 0.6015]], "relaxed_in": "r²SCAN", "starting_structure": "one between the relaxed TiB and FeB, both begun in the structure of TiB, which is a measured one from the Crystallography Open Database"}, "ground_state": {"method": "r²SCAN", "program": "dft", "energy_above_hull_meV_per_atom": 301}, "notes_on_the_results": {"notes": ["Among measured and predicted phases the hull is of TiB2 (P6/mmm) and Fe, and lies 267 meV per atom below the end members in this structure, from which the mixing energy is taken.", "The mixing energy takes the end members on the cell's own k-points, and would be 33.7 meV per atom with them on their usual meshes. In our tests on small cells of metals, the k-points left errors of up to 4 meV per atom in the mixing energy.", "The cell's net moment of 0.02 μB per atom doesn't count as a value, since it depends on how this one arrangement shares the atoms between the two directions of spin.", "The structure is the supercell's average, in TiB's symmetry, and the atoms lie up to 0.16 Å from its sites. A learned potential took the relaxation's first steps, and DFT finished it."]}, "run_times": {"this_property": ["r²SCAN single point, 28 runs (8 atoms): from 4 s (360 k-points, light settings) to 17 s (540 k-points, spin-polarised, light settings) on 4 vCPUs (AMD EPYC), summing to 5.5 min.", "r²SCAN single point, 19 runs: from 7 s (16 atoms, 288 k-points, spin-polarised, light settings) to 7.4 min (64 atoms, 168 k-points, spin-polarised) on 16 vCPUs (AMD EPYC), summing to 12 min.", "r²SCAN relaxation, 8 runs: from 5 s (8 atoms, 432 k-points, 7 steps) to 6.0 min (64 atoms, 75 k-points, spin-polarised, 5 steps) on 16 vCPUs (AMD EPYC), summing to 7.7 min.", "r²SCAN relaxation, 2 runs (8 atoms, spin-polarised): 13 s (210 k-points, 4 steps) and 22 s (240 k-points, 7 steps) on 4 vCPUs (AMD EPYC).", "r²SCAN single point with band energies, 2 runs: 9 s (8 atoms, 500 k-points, bands at 420 k-points) and 36 s (16 atoms, 648 k-points, bands at 449 k-points, spin-polarised) on 16 vCPUs (AMD EPYC).", "The learned potential PET-OMat, first guess at the structure, which DFT may not use (8 atoms): 7 s on 4 vCPUs (AMD EPYC).", "The learned potential PET-OMat, relaxations of the shaken end members, with the choice of their supercell (64 atoms): 20 s on 4 vCPUs (Intel Xeon).", "icet and the learned potential PET-OMat, search for a special quasirandom structure, and its relaxation to start DFT from (64 atoms): 34 s on 4 vCPUs (Intel Xeon).", "Together these used 5.8 vCPU-hours.", "Its runs, timed or not, include those on its pure end members."]}}